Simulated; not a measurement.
{"formula": "Bi2AlSe2BrCl4", "space_group": "P-1", "property": "infrared spectrum", "method": {"name": "r²SCAN+rVV10, from the harmonic vibrations at Γ and the Born charges, with the response to a field in r²SCAN", "program": "dft", "known_error": "In our tests of r²SCAN on 200 measured infrared and Raman lines of 41 crystals, half of the frequencies were within 1.6% and nine in ten within 7%, soft ones worst, but no intensity was compared with a measurement."}, "notes": ["By symmetry, the optical modes are 27Ag, seen in Raman spectra alone; and 30Au, seen in infrared spectra alone.", "Only a few kinds of bond are examined in naming a mode's motion, so it may also stretch others.", "The lines are at their harmonic, transverse frequencies. Stability away from Γ wasn't calculated. Intensities are areas, averaged over directions and for a mole of the formula as it's written. A relative one has the largest as 100, and is null where symmetry forbids the line. Only the main shares of the kinetic energy are given.", "The values leave out spin–orbit coupling.", "The remaining notes are on the crystal's structure and ground state.", "Without spin–orbit coupling, the gap in r²SCAN+rVV10 of a compound of Pb, Bi or Po can be far wider than the real one, as it is in PbTe and Bi₂Te₃.", "With spin–orbit coupling a gap in r²SCAN+rVV10 is usually too narrow, so it needn't be nearer the real one than the gap without."], "structure": {"cell": {"a": 6.827, "b": 8.217, "c": 11.319, "alpha": 68.86, "beta": 73.73, "gamma": 72.49}, "sites": [["Bi", "2i", 0.2786, 0.1208, 0.1235], ["Bi", "2i", 0.2788, 0.6133, 0.1309], ["Al", "2i", 0.1646, 0.2285, 0.4624], ["Se", "2i", 0.4316, 0.7103, 0.8652], ["Se", "2i", 0.4392, 0.2104, 0.8562], ["Br", "1a", 0, 0, 0], ["Br", "1c", 0, 0.5, 0], ["Cl", "2i", 0.051, 0.1534, 0.6668], ["Cl", "2i", 0.0604, 0.6487, 0.6618], ["Cl", "2i", 0.3353, 0.9888, 0.4095], ["Cl", "2i", 0.3493, 0.4229, 0.4154]], "relaxed_in": "r²SCAN+rVV10", "starting_structure": "a measured one from the Crystallography Open Database"}, "values": {"infrared_active_lines": 30, "strongest_line_cm-1": 512, "its_intensity_km_per_mol": 685, "total_intensity_km_per_mol": 2571, "highest_polar_longitudinal_frequency_cm-1": 541, "lines": [{"frequency_cm-1": 38, "symmetry": "Au", "relative_intensity": 1, "raman_active": false, "kinetic_energy": "Cl 50%, Bi 27%", "motion": "shifts AlCl₄ groups"}, {"frequency_cm-1": 42, "symmetry": "Au", "relative_intensity": 0, "raman_active": false, "kinetic_energy": "Bi 67%"}, {"frequency_cm-1": 44, "symmetry": "Ag", "relative_intensity": null, "raman_active": true, "kinetic_energy": "Bi 74%"}, {"frequency_cm-1": 47, "symmetry": "Au", "relative_intensity": 6, "raman_active": false, "kinetic_energy": "Cl 63%, Bi 20%", "motion": "shifts AlCl₄ groups"}, {"frequency_cm-1": 52, "symmetry": "Ag", "relative_intensity": null, "raman_active": true, "kinetic_energy": "Cl 62%, Bi 26%"}, {"frequency_cm-1": 53, "symmetry": "Au", "relative_intensity": 0, "raman_active": false, "kinetic_energy": "Bi 73%, Se 16%"}, {"frequency_cm-1": 54, "symmetry": "Ag", "relative_intensity": null, "raman_active": true, "kinetic_energy": "Bi 84%"}, {"frequency_cm-1": 58, "symmetry": "Ag", "relative_intensity": null, "raman_active": true, "kinetic_energy": "Bi 75%"}, {"frequency_cm-1": 59, "symmetry": "Ag", "relative_intensity": null, "raman_active": true, "kinetic_energy": "Bi 51%, Cl 30%"}, {"frequency_cm-1": 65, "symmetry": "Au", "relative_intensity": 11, "raman_active": false, "kinetic_energy": "Br 46%, Cl 26%, Bi 23%"}, {"frequency_cm-1": 67, "symmetry": "Ag", "relative_intensity": null, "raman_active": true, "kinetic_energy": "Cl 50%, Bi 28%, Al 17%", "motion": "shifts AlCl₄ groups"}, {"frequency_cm-1": 70, "symmetry": "Au", "relative_intensity": 51, "raman_active": false, "kinetic_energy": "Br 72%, Bi 19%"}, {"frequency_cm-1": 73, "symmetry": "Au", "relative_intensity": 5, "raman_active": false, "kinetic_energy": "Br 45%, Cl 27%, Bi 23%"}, {"frequency_cm-1": 76, "symmetry": "Au", "relative_intensity": 5, "raman_active": false, "kinetic_energy": "Cl 65%, Br 25%", "motion": "turns AlCl₄ groups"}, {"frequency_cm-1": 76, "symmetry": "Au", "relative_intensity": 2, "raman_active": false, "kinetic_energy": "Br 64%, Bi 23%"}, {"frequency_cm-1": 79, "symmetry": "Ag", "relative_intensity": null, "raman_active": true, "kinetic_energy": "Cl 85%", "motion": "turns AlCl₄ groups"}, {"frequency_cm-1": 83, "symmetry": "Au", "relative_intensity": 24, "raman_active": false, "kinetic_energy": "Br 52%, Cl 32%"}, {"frequency_cm-1": 88, "symmetry": "Ag", "relative_intensity": null, "raman_active": true, "kinetic_energy": "Bi 69%, Se 17%"}, {"frequency_cm-1": 88, "symmetry": "Ag", "relative_intensity": null, "raman_active": true, "kinetic_energy": "Cl 88%", "motion": "turns AlCl₄ groups"}, {"frequency_cm-1": 90, "symmetry": "Ag", "relative_intensity": null, "raman_active": true, "kinetic_energy": "Bi 68%, Se 21%"}, {"frequency_cm-1": 90, "symmetry": "Au", "relative_intensity": 6, "raman_active": false, "kinetic_energy": "Br 38%, Bi 32%, Cl 23%"}, {"frequency_cm-1": 91, "symmetry": "Au", "relative_intensity": 12, "raman_active": false, "kinetic_energy": "Cl 51%, Br 28%, Bi 16%"}, {"frequency_cm-1": 95, "symmetry": "Ag", "relative_intensity": null, "raman_active": true, "kinetic_energy": "Cl 89%"}, {"frequency_cm-1": 99, "symmetry": "Au", "relative_intensity": 4, "raman_active": false, "kinetic_energy": "Cl 85%", "motion": "turns AlCl₄ groups"}, {"frequency_cm-1": 104, "symmetry": "Ag", "relative_intensity": null, "raman_active": true, "kinetic_energy": "Cl 85%"}, {"frequency_cm-1": 104, "symmetry": "Au", "relative_intensity": 0, "raman_active": false, "kinetic_energy": "Br 89%"}, {"frequency_cm-1": 107, "symmetry": "Au", "relative_intensity": 5, "raman_active": false, "kinetic_energy": "Br 48%, Cl 47%"}, {"frequency_cm-1": 114, "symmetry": "Ag", "relative_intensity": null, "raman_active": true, "kinetic_energy": "Cl 89%"}, {"frequency_cm-1": 135, "symmetry": "Au", "relative_intensity": 0, "raman_active": false, "kinetic_energy": "Cl 86%", "motion": "bends AlCl₄ groups"}, {"frequency_cm-1": 145, "symmetry": "Ag", "relative_intensity": null, "raman_active": true, "kinetic_energy": "Cl 70%, Se 24%", "motion": "bends AlCl₄ groups"}, {"frequency_cm-1": 151, "symmetry": "Au", "relative_intensity": 15, "raman_active": false, "kinetic_energy": "Se 59%, Cl 21%", "motion": "stretches Bi–Se"}, {"frequency_cm-1": 151, "symmetry": "Au", "relative_intensity": 11, "raman_active": false, "kinetic_energy": "Se 44%, Cl 40%", "motion": "stretches Bi–Se"}, {"frequency_cm-1": 155, "symmetry": "Ag", "relative_intensity": null, "raman_active": true, "kinetic_energy": "Se 72%, Cl 18%", "motion": "stretches Bi–Se"}, {"frequency_cm-1": 156, "symmetry": "Ag", "relative_intensity": null, "raman_active": true, "kinetic_energy": "Se 89%", "motion": "stretches Bi–Se"}, {"frequency_cm-1": 157, "symmetry": "Au", "relative_intensity": 3, "raman_active": false, "kinetic_energy": "Se 45%, Cl 40%"}, {"frequency_cm-1": 159, "symmetry": "Au", "relative_intensity": 1, "raman_active": false, "kinetic_energy": "Cl 56%, Se 28%", "motion": "bends AlCl₄ groups"}, {"frequency_cm-1": 166, "symmetry": "Ag", "relative_intensity": null, "raman_active": true, "kinetic_energy": "Se 57%, Cl 22%, Bi 17%", "motion": "stretches Bi–Se"}, {"frequency_cm-1": 168, "symmetry": "Au", "relative_intensity": 4, "raman_active": false, "kinetic_energy": "Cl 73%, Al 17%", "motion": "bends AlCl₄ groups"}, {"frequency_cm-1": 170, "symmetry": "Au", "relative_intensity": 3, "raman_active": false, "kinetic_energy": "Se 47%, Cl 31%, Bi 15%", "motion": "stretches Bi–Se"}, {"frequency_cm-1": 171, "symmetry": "Au", "relative_intensity": 8, "raman_active": false, "kinetic_energy": "Se 69%, Bi 18%", "motion": "stretches Bi–Se"}, {"frequency_cm-1": 171, "symmetry": "Ag", "relative_intensity": null, "raman_active": true, "kinetic_energy": "Se 80%, Bi 18%", "motion": "stretches Bi–Se"}, {"frequency_cm-1": 176, "symmetry": "Ag", "relative_intensity": null, "raman_active": true, "kinetic_energy": "Cl 60%, Se 28%", "motion": "bends AlCl₄ groups"}, {"frequency_cm-1": 181, "symmetry": "Au", "relative_intensity": 2, "raman_active": false, "kinetic_energy": "Se 64%, Cl 22%", "motion": "stretches Bi–Se"}, {"frequency_cm-1": 182, "symmetry": "Ag", "relative_intensity": null, "raman_active": true, "kinetic_energy": "Se 60%, Cl 25%", "motion": "stretches Bi–Se"}, {"frequency_cm-1": 185, "symmetry": "Au", "relative_intensity": 5, "raman_active": false, "kinetic_energy": "Se 66%, Bi 17%", "motion": "stretches Bi–Se"}, {"frequency_cm-1": 186, "symmetry": "Ag", "relative_intensity": null, "raman_active": true, "kinetic_energy": "Cl 71%", "motion": "bends AlCl₄ groups"}, {"frequency_cm-1": 187, "symmetry": "Ag", "relative_intensity": null, "raman_active": true, "kinetic_energy": "Se 63%, Bi 18%, Cl 16%", "motion": "stretches Bi–Se"}, {"frequency_cm-1": 200, "symmetry": "Au", "relative_intensity": 3, "raman_active": false, "kinetic_energy": "Cl 56%, Se 28%", "motion": "bends AlCl₄ groups"}, {"frequency_cm-1": 204, "symmetry": "Ag", "relative_intensity": null, "raman_active": true, "kinetic_energy": "Cl 80%", "motion": "bends AlCl₄ groups"}, {"frequency_cm-1": 345, "symmetry": "Au", "relative_intensity": 0, "raman_active": false, "kinetic_energy": "Cl 100%", "motion": "stretches Al–Cl symmetrically"}, {"frequency_cm-1": 345, "symmetry": "Ag", "relative_intensity": null, "raman_active": true, "kinetic_energy": "Cl 100%", "motion": "stretches Al–Cl symmetrically"}, {"frequency_cm-1": 456, "symmetry": "Ag", "relative_intensity": null, "raman_active": true, "kinetic_energy": "Al 62%, Cl 38%", "motion": "stretches Al–Cl antisymmetrically"}, {"frequency_cm-1": 457, "symmetry": "Au", "relative_intensity": 43, "raman_active": false, "kinetic_energy": "Al 62%, Cl 38%", "motion": "stretches Al–Cl antisymmetrically"}, {"frequency_cm-1": 477, "symmetry": "Au", "relative_intensity": 42, "raman_active": false, "kinetic_energy": "Al 65%, Cl 35%", "motion": "stretches Al–Cl antisymmetrically"}, {"frequency_cm-1": 485, "symmetry": "Ag", "relative_intensity": null, "raman_active": true, "kinetic_energy": "Al 67%, Cl 33%", "motion": "stretches Al–Cl antisymmetrically"}, {"frequency_cm-1": 504, "symmetry": "Ag", "relative_intensity": null, "raman_active": true, "kinetic_energy": "Al 68%, Cl 32%", "motion": "stretches Al–Cl antisymmetrically"}, {"frequency_cm-1": 512, "symmetry": "Au", "relative_intensity": 100, "raman_active": false, "kinetic_energy": "Al 69%, Cl 31%", "motion": "stretches Al–Cl antisymmetrically"}]}, "ground_state": {"method": "r²SCAN+rVV10", "program": "dft", "energy_above_hull_meV_per_atom": 0, "magnetic_order": "none"}, "notes_on_the_results": {"notes": ["The Born charges, as means over directions and each element's atoms, are 3.84 for Bi, 2.80 for Al, −1.51 for Se, −2.55 for Br and −1.23 for Cl. A line's dipole needn't follow from the mean Born charges, since their principal values run from 2.81 to 5.30 for Bi, from 1.95 to 4.01 for Al, from −2.73 to −0.50 for Se, from −3.80 to −0.39 for Br and from −2.70 to −0.53 for Cl."]}, "run_times": {"this_property": ["r²SCAN+rVV10 finite-difference Γ-point phonons with their ground state (20 atoms, 30 k-points): 7.1 min on 16 vCPUs (AMD EPYC).", "r²SCAN DFPT permittivity and Born charges with their ground state (20 atoms, 30 k-points, 90-point k-mesh for the density and further k-points of its own for the field's response): 4.6 min on 16 vCPUs (AMD EPYC).", "Together these used 3.1 vCPU-hours."]}}